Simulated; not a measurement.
{"formula": "InTa3O9", "space_group": "Pnma", "property": "electric field gradients and quadrupole couplings", "method": {"name": "r²SCAN", "program": "dft", "known_error": "In our tests on 74 crystals, 83 quadrupole couplings of various elements lay typically 10% from the measured ones, and within 25% four times in five, though small ones can be far off."}, "notes": ["The gradients are for atoms at rest. Vzz is the tensor's principal value of largest size. A coupling is the size of eQVzz/h, for the isotope's tabulated quadrupole moment Q (Stone, IAEA, INDC(NDS)-0833, 2021). A site's number counts its element's sites in the structure's order.", "Spin–orbit coupling is left out, which can move the gradients at and beside In and Ta. In our tests it moved some heavy elements' by next to nothing, and Bi's in Bi₂Se₃ by over half.", "The remaining notes are on the crystal's structure and ground state.", "The gap in r²SCAN is typically 20 to 30% too narrow, by our tests."], "caution": "Some of these results are doubtful; see the notes after them.", "values": {"sites": {"In": {"Vzz_1e21_V_per_m2": 6.86, "asymmetry": 0.44, "Vzz_axis": "along c (towards a neighbouring O)", "isotope": "115In", "quadrupole_coupling_size_MHz": 128, "highest_NQR_line_MHz": 21.0}, "Ta1": {"Vzz_1e21_V_per_m2": -24.3, "asymmetry": 0.7, "isotope": "181Ta", "quadrupole_coupling_size_MHz": 1861, "highest_NQR_line_MHz": 378}, "Ta2": {"Vzz_1e21_V_per_m2": -32.4, "asymmetry": 0.62, "isotope": "181Ta", "quadrupole_coupling_size_MHz": 2487, "highest_NQR_line_MHz": 512}, "O1": {"Vzz_1e21_V_per_m2": -4.86, "asymmetry": 0.19, "isotope": "17O", "quadrupole_coupling_size_MHz": 3.01, "highest_NQR_line_MHz": 0.897}, "O2": {"Vzz_1e21_V_per_m2": -4.66, "asymmetry": 0.77, "isotope": "17O", "quadrupole_coupling_size_MHz": 2.89, "highest_NQR_line_MHz": 0.793}, "O3": {"Vzz_1e21_V_per_m2": -3.57, "asymmetry": 0.35, "isotope": "17O", "quadrupole_coupling_size_MHz": 2.21, "highest_NQR_line_MHz": 0.648}, "O4": {"Vzz_1e21_V_per_m2": -2.93, "asymmetry": 0.68, "isotope": "17O", "quadrupole_coupling_size_MHz": 1.81, "highest_NQR_line_MHz": 0.506}, "O5": {"Vzz_1e21_V_per_m2": -4.89, "asymmetry": 0.35, "isotope": "17O", "quadrupole_coupling_size_MHz": 3.02, "highest_NQR_line_MHz": 0.886}, "O6": {"Vzz_1e21_V_per_m2": 3.53, "asymmetry": 0.92, "isotope": "17O", "quadrupole_coupling_size_MHz": 2.19, "highest_NQR_line_MHz": 0.585}}}, "structure": {"cell": {"a": 6.339, "b": 7.514, "c": 12.391}, "sites": [["In", "4c", 0.0558, 0.25, 0.4648], ["Ta", "4a", 0, 0, 0], ["Ta", "8d", 0.1963, 0.0025, 0.7121], ["O", "4c", 0.1457, 0.25, 0.6578], ["O", "4c", 0.2988, 0.25, 0.2011], ["O", "4c", 0.4096, 0.25, 0.4719], ["O", "8d", 0.0077, 0.0522, 0.8424], ["O", "8d", 0.1099, 0.0399, 0.3338], ["O", "8d", 0.2043, 0.5498, 0.5358]], "relaxed_in": "r²SCAN", "starting_structure": "a calculated one from the Alexandria database"}, "ground_state": {"method": "r²SCAN", "program": "dft", "energy_above_hull_meV_per_atom": 91, "magnetic_order": "none"}, "notes_on_the_results": {"notes": ["By Löwdin's projections, In's p orbital along the axis of Vzz holds 0.36 electrons, and the two across it 0.39 each on average. These counts move charge from anions to cations, so they compare only between sites with like neighbours, and to about 0.03 electron. In our tests an imbalance of under 0.2 electron followed the gradient poorly.", "Where the asymmetry is near 1, Vzz's sign and axis say little.", "The remaining notes are on the crystal's structure and ground state.", "Another structure of this formula, one from the Materials Project in space group P2_1/m, lies 36 meV per atom below the crystal."]}, "run_times": {"this_property": ["r²SCAN single point with electric field gradients (52 atoms, 90 k-points): 23 s on 16 vCPUs (AMD EPYC).", "r²SCAN single point (52 atoms, 90 k-points): 37 s on 16 vCPUs (AMD EPYC).", "Together these used 16 vCPU-minutes."]}}